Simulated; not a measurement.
{"formula": "SmZn", "space_group": "Pm-3m", "property": "surface energy and work function", "of": {"face": "(1 1 1)", "terminations": ["Zn, with Sm at 1.04 Å beneath it as cut", "Sm, with Zn at 1.05 Å beneath it as cut"]}, "method": {"name": "r²SCAN on a slab", "program": "our DFT code", "known_error": "In our r²SCAN tests on four faces of Fe and Ni, work functions were 0.25 to 1.0 eV too low, and Fe's mean surface energy matched measurement; other magnets' are untested."}, "notes": ["The slab was started in the crystal's magnetic order, and no other was tried at the face.", "The surface stress is rough: in our test on one face of a metal, it went from 0.8 to 1.9 N/m with the mesh and the thickness.", "The cut breaks 26.5 Sm–Zn (3.13 Å) and 13.2 Sm–Sm (3.62 Å) bonds per nm², for the two new faces together.", "The slab's two sides differ, so its energy and stress are their means, and any pair of numbers is in the order of the terminations.", "The slab is bare and stoichiometric. A learned potential (PET-OMat) chose its cut and starting positions, from which r²SCAN relaxed it, with its middle held. A reconstruction may have been missed, and no other thickness was tried.", "The remaining notes are on the crystal's structure and ground state.", "Sm is calculated as trivalent, with its 4f electrons held in the core, so their moment and levels are left out. Its PAW file is pslibrary's, regenerated with an added f projector that was set by agreement with VASP."], "caution": "The crystal's structure or ground state is in some doubt; see the notes after the results.", "structure": {"cell": {"a": 3.619}, "sites": [["Sm", "1a", 0, 0, 0], ["Zn", "1b", 0.5, 0.5, 0.5]], "relaxed_in": "r²SCAN", "starting_structure": "a measured one from the Crystallography Open Database", "slab": {"atoms": 14, "thickness_A": 14.6, "surface_cell": {"a": 5.12, "b": 5.12, "gamma": 60.0}}}, "values": {"mean_surface_energy_J_per_m2": 1.17, "work_function_eV": [3.64, 2.46], "mean_tensile_surface_stress_averaged_over_directions_N_per_m": 0.9, "outer_atoms_move_out_from_slab_middle_A": [{"Zn": -0.36}, {"Sm": -0.1}]}, "ground_state": {"method": "r²SCAN", "program": "our DFT code", "energy_above_hull_meV_per_atom": 0, "magnetic_order_without_4f_moments": "ferromagnetic", "kind_of_order_is_decided_in_this_method": false}, "notes_on_the_results": {"notes": ["Another cut of this face gives 1.15 J/m².", "The remaining notes are on the crystal's structure and ground state.", "The magnetic order is undecided, since the lowest states are too close to rank with confidence. DFT often gives a metal weak moments, outside its 4f shells, that the real one lacks, so this one's may not be real. In the real crystal, ordered 4f spins can induce such weak moments, and set their order."]}, "run_times": {"this_property": ["The learned potential PET-OMat, first guess at the structure, which DFT may not use (2 atoms): 7 s on 4 vCPUs (AMD EPYC).", "The learned potential PET-OMat, screening and relaxations of candidate slabs, 3 runs (at most 96 atoms): from 23 s (1 face) to 34 s (7 faces) on 16 vCPUs (AMD EPYC), summing to 87 s.", "Our DFT code, r²SCAN relaxation in a fixed cell, 2 runs (spin-polarised, cell with vacuum): 60 s (8 atoms, 100 k-points, 3 steps) and 1.9 min (12 atoms, 80 k-points, 4 steps) on 4 vCPUs (Intel Xeon 6975P-C).", "Our DFT code, r²SCAN relaxation in a fixed cell, 2 runs (spin-polarised, cell with vacuum): 63 s (14 atoms, 64 k-points, 4 steps) and 3.5 min (28 atoms, 40 k-points, 5 steps) on 16 vCPUs (AMD EPYC).", "Our DFT code, r²SCAN single point, 3 runs (spin-polarised, cell with vacuum): from 44 s (14 atoms, 121 k-points) to 4.8 min (28 atoms, 77 k-points) on 16 vCPUs (AMD EPYC), summing to 6.6 min.", "Our DFT code, r²SCAN single point, 9 runs (spin-polarised): from 50 s (2 atoms, 4,050 k-points) to 4.7 min (4 atoms, 2,464 k-points) on 4 vCPUs, summing to 20 min.", "Together these used 4.9 vCPU-hours.", "These runs were for 4 cuts of its faces together."]}}